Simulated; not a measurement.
{"formula": "Nb6GaSn", "space_group": "Amm2", "property": "relaxed structure and formation energy", "method": {"name": "r²SCAN", "program": "dft", "known_error": "On alloys and other crystals with few anions or none in our tests, it missed measured formation enthalpies by 0.05 eV per atom and volumes by 1.5% on average. Its competing phases and elements may have used any of our builds. Put on one zero, their energies agreed within 0.13 meV per atom in nine of ten, but about one magnetic run in fifty ended in another state."}, "notes": ["A learned potential took the relaxation's first steps, and DFT finished it. No distortion of lower symmetry was looked for, except any that an order of spins or orbitals brings, so the crystal may be unstable against one.", "The values with spin–orbit coupling rest on a further run, with no atom moved. All the others leave it out.", "The hull is built from a list of measured and predicted phases of these elements, in the same method. Most of those were relaxed by a learned potential and then loosely by DFT, which in a few left the potential's cell as it was.", "In our tests the cohesive energies of 22 transition metals missed by 0.4 eV per atom on average, and a compound carries its elements' errors in proportion.", "The states at the Fermi level are averaged over about 0.1 eV.", "A label such as Nb1 counts that element's sites, in the structure's order.", "The formation energy is relative to bcc Nb, α-Ga and grey Sn.", "r²SCAN puts grey tin, the reference for Sn, about 0.1 eV per atom too far below white tin, the metal (against the real difference in Mehl et al., arXiv:2010.07168). So a metal's formation energy can be about 0.1 eV too high for each Sn atom, as our fit to measured intermetallics also finds, with a wide scatter. That changes its energy above the hull only where elemental Sn is a competing phase."], "structure": {"cell": {"a": 4.764, "b": 6.25, "c": 9.674}, "sites": [["Nb", "2a", 0, 0, 0], ["Nb", "2b", 0.5, 0, 0.2644], ["Nb", "4d", 0, 0.2455, 0.2394], ["Nb", "4e", 0.5, 0.2381, 0.527], ["Ga", "2a", 0, 0, 0.4804], ["Sn", "2b", 0.5, 0, 0.788]], "relaxed_in": "r²SCAN", "before_relaxation": {"source": "a calculated one from the Alexandria database", "space_group": "Amm2", "cell": {"a": 4.782, "b": 6.302, "c": 9.716}, "sites": [["Nb", "2a", 0, 0, 0], ["Nb", "2b", 0.5, 0, 0.2643], ["Nb", "4d", 0, 0.2452, 0.2395], ["Nb", "4e", 0.5, 0.2379, 0.5272], ["Ga", "2a", 0, 0, 0.4811], ["Sn", "2b", 0.5, 0, 0.788]]}}, "values": {"formation_energy_eV_per_atom": -0.211, "energy_above_hull_meV_per_atom": 43, "cohesive_energy_eV_per_atom": 5.8, "band_gap_eV": 0.0, "states_at_fermi_level_per_eV_per_atom": 0.56, "unenhanced_sommerfeld_coefficient_mJ_per_K2_per_mol_of_atoms": 1.31, "density_g_per_cm3": 8.6, "volume_Å3_per_atom": 18.0, "magnetic_order": "none", "formation_energy_with_spin_orbit_eV_per_atom": -0.212, "band_gap_with_spin_orbit_eV": 0.0, "states_at_fermi_level_with_spin_orbit_per_eV_per_atom": 0.56, "dimensions_of_bonding": 3, "is_polar": true, "nearest_neighbours_Å": {"Nb–Nb": 2.78, "Nb–Ga": 2.79, "Nb–Sn": 2.83}, "neighbours": {"Nb1": "10 Nb (8 at 2.78 to 2.98 and 2 at 3.50 Å), 2 Ga at 3.13 Å and 2 Sn at 3.14 Å", "Nb2": "10 Nb (8 at 2.82 to 2.94 and 2 at 3.50 Å), 2 Sn at 3.13 Å and 2 Ga at 3.17 Å", "Nb3": "8 Nb at 2.78 to 3.18 Å, 2 Ga at 2.79 and 2.97 Å and 2 Sn at 2.90 Å [anticuboctahedron]", "Nb4": "8 Nb at 2.82 to 3.27 Å, 2 Sn at 2.83 and 2.93 Å and 2 Ga at 2.84 Å", "Ga": "12 Nb at 2.79 to 3.17 Å [anticuboctahedron]", "Sn": "12 Nb at 2.83 to 3.14 Å [distorted anticuboctahedron]"}, "shortest_distances_of_other_pairs_Å": {"Ga–Sn": 3.81}, "lowest_mixture_of_other_formulas": [{"formula": "Nb3Sn", "space_group": "Pm-3n", "share_of_atoms": 0.5, "formation_energy_eV_per_atom": -0.226, "structure_is_from": "the Materials Project"}, {"formula": "Nb3Ga2", "space_group": "P4/mbm", "share_of_atoms": 0.312, "formation_energy_eV_per_atom": -0.449, "structure_is_from": "the Materials Project"}, {"formula": "Nb", "share_of_atoms": 0.188}], "energy_above_that_mixture_meV_per_atom": 43}, "notes_on_the_results": {"notes": ["Another structure of this formula, one from the Materials Project in space group Pm-3, lies 4 meV per atom below the crystal, which counts as a tie, and has nearly the same volume.", "No lower state came from starting with parallel or opposed spins."]}, "run_times": {"relaxation_and_ground_state": ["The learned potential PET-MAD, first guess at the structure, which DFT may not use (8 atoms): 12 s on 4 vCPUs (AMD EPYC).", "r²SCAN single point, 9 runs (8 atoms): from 15 s (216 k-points, light settings) to 39 s (216 k-points, spin-polarised, light settings) on 4 vCPUs, summing to 4.0 min.", "r²SCAN single point, 2 runs (16 atoms, 108 k-points, spin-polarised, light settings): 15 to 18 s each on 16 vCPUs (AMD EPYC).", "r²SCAN relaxation (8 atoms, 240 k-points, 7 steps): 14 s on 16 vCPUs (AMD EPYC).", "r²SCAN single point with band energies (8 atoms, 336 k-points, bands at 274 k-points): 14 s on 16 vCPUs (AMD EPYC).", "r²SCAN single point with density of states (8 atoms, 126 k-points, 1,008-point k-mesh for the density of states): 33 s on 4 vCPUs (AMD EPYC).", "r²SCAN+SOC single point with density of states (8 atoms, 126 k-points, 1,008-point k-mesh for the density of states): 27 s on 16 vCPUs (AMD EPYC).", "Together these used 42 vCPU-minutes."]}}